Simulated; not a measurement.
{"formula": "HfIrAu", "space_group": "I4mm", "property": "Mössbauer parameters", "of": {"nucleus": "197Au"}, "method": {"name": "r²SCAN", "program": "dft", "known_error": "Those of linear gold(I) were 11 to 38% too small, and those of square-planar gold(III) up to 1.9 mm/s off, most of all where the measured one is near zero."}, "notes": ["Spin–orbit coupling is left out, which can move the gradients at and beside Hf, Ir and Au. In our tests it moved some heavy elements' by next to nothing, and Bi's in Bi₂Se₃ by over half.", "The line was fitted to shifts from −1.47 to +2.45 mm/s, so one outside that range may be further off."], "structure": {"cell": {"a": 3.429, "c": 8.913}, "sites": [["Hf", "2a", 0, 0, 0], ["Ir", "2a", 0, 0, 0.3561], ["Au", "2a", 0, 0, 0.6753]], "relaxed_in": "r²SCAN", "starting_structure": "a calculated one from the Alexandria database"}, "values": {"sites": {"Au": {"isomer_shift_mm_per_s": null, "quadrupole_splitting_mm_per_s": -2.42, "Vzz_1e21_V_per_m2": -22.8, "asymmetry": 0, "Vzz_axis": "along c (along its bonds to Hf and Ir)"}}}, "ground_state": {"method": "r²SCAN", "program": "dft", "energy_above_hull_meV_per_atom": 99, "magnetic_order": "none"}, "notes_on_the_results": {"notes": ["The parameters are for atoms at rest. Velocities are for the γ ray of 77.3 keV. The splitting has the sign of eQVzz, for the ground level's tabulated quadrupole moment Q of +547 mb (Stone, IAEA, INDC(NDS)-0833, 2021).", "At Au the isomer shift comes out as +3.71 mm/s.", "By Löwdin's projections in the DFT code, Au's d orbitals hold 9.57 electrons, and dxy + dx²−y² − (dxz + dyz)/2 − dz² is +0.03, with z along the axis of Vzz. These counts move charge from anions to cations, so they compare only between sites with like neighbours, and to about 0.03 electron. A positive imbalance makes Vzz more positive, but uneven p orbitals, which aren't counted, often outweigh it.", "The isomer shift is against a source in Pt, from the density at the nucleus by a straight line that is fitted to the measured shifts of 12 sites. It misses those by nearly a fifth of their range, so the shift isn't given as a value."]}, "run_times": {"this_property": ["r²SCAN single point with electric field gradients (3 atoms, 19,773 k-points): 2.1 min on 4 vCPUs (Intel Xeon).", "r²SCAN single point with electric field gradients on a coarser k-mesh as a check (3 atoms, 7,776 k-points): 82 s on 4 vCPUs (Intel Xeon).", "r²SCAN single point (3 atoms, 4,000 k-points): 31 s on 4 vCPUs (AMD EPYC).", "Together these used 16 vCPU-minutes."]}}